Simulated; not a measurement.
{"what": "The passage of one Ir atom through graphene with a six-atom hole (one ring) whose 6 rim atoms each carry one H.", "series": ["Metals through graphene with a six-atom hole (one ring) whose 6 rim atoms each carry one H (the metal changes)", "Ir through openings in graphene (the opening changes)", "Ir through sheets with a six-atom hole (one ring) whose 6 rim atoms each carry one H (the sheet changes)"], "method": "Plane-wave PAW DFT in our DFT code, with a smooth cutoff about 570 eV, Gaussian smearing of 0.05 eV, a dipole correction and a search for lower electronic states at each minimum and top. Structures, and every value that names no other method, are from r²SCAN+rVV10 on a shifted 2×2 k-mesh, at its own lattice constant. The values of HSE06+rVV10, rev-vdW-DF2, RPBE are single points at those structures, and not their own minima or saddles. HSE06's rVV10 has our DFT code's own fitted damping. RPBE has no dispersion. Each value under energies includes the change that r²SCAN+rVV10 gave on a shifted 4×4 k-mesh. The periodic cell is neutral, with one guest, and the sheet free-standing, with no substrate, metal film or field. Energies are static, with no zero-point or thermal terms, and with collinear spin and no spin–orbit coupling.", "search": "The learned potential PET-MAD-S 1.6 proposed the structures: it dropped the atom on up to ten spots of each face (or of one, where they're alike) and put it at 16 random places in the sheet, all within 3.4 Å of the defect's middle, and relaxed 1 way through, of which 1 had its minima relaxed in DFT. The minima and tops given here were then relaxed in r²SCAN+rVV10, with every atom free and the cell fixed, the tops by a climbing elastic band. The atom was also dropped into the widest channel in r²SCAN+rVV10 itself. The path is the lowest over all those hops, which may be joined through copies by symmetry. Hops that looked far lower than the highest weren't climbed. No path was tried on which the atom stays behind in place of one of the sheet's, so a lower route may exist. The landings and the path were chosen on the coarser k-mesh. In choosing the deepest minimum, one more within 0.15 eV of the lowest was also compared on the finer one.", "lab_check": "The barriers are unchecked, as we found no measured one for a metal's passage through a known opening. Against related measurements, mostly on supported sheets or bulk crystals, r²SCAN+rVV10 missed two of our marks. Taking a top under the free atom's energy plus 0.3 eV as passable, it gave 4 of 5 reported outcomes (3 of them inferred with DFT's help), but not the only one that was blocked, Au at bilayer silica. For K on graphene it gave a binding 46% (0.46 eV) stronger, and a height just over 7% lower, than those on graphite, against marks of 25% and 7%. It met our marks on 6 bond lengths in graphene's holes (1.2% off on average; 4 are EXAFS fits of N-doped carbon powders) and on adatoms' sites and magnetism (5 of 6 right, but not Co's site).", "known_errors": "The search can miss a lower path or minimum. A second one, with other random starts and twice the effort, moved 5 of 58 random cases' barriers by over 0.1 eV: one down by 0.4 eV (53%), and four up by 8 to 14%. Another learned potential led DFT to a barrier over 0.1 eV lower in 2 of 27 (by 4 to 5%), and to such a deeper minimum in 1 of 28 (by 7% of its binding). Cells about twice as large moved 10 barriers by 0.05 eV on average (1.5% of their mean, but 45% of the smallest), and their binding energies by up to 7%, though the cases that depend most on the k-mesh weren't among them. In 4 cases VASP, on the same structures, differed by up to 0.02 eV in the barrier (at most 8%) and up to 0.13 eV in the binding energy (29% of that one).", "definitions": "A minimum counts if the guest has pulled none of the sheet's atoms from its place and lies within 4.2 Å of the defect's axis, or else only where no other was found. A landing is the lowest such one that an atom dropped from that side relaxed into, which can lie within the sheet, or at which the proposed paths stopped at over 0.5 Å from the middle on that side, if the way from there has the same top. A barrier is the path's top over that landing, so it leaves out the energy to get away again afterwards. The binding energy is the free atom's and the empty sheet's, less that of the deepest minimum that counts, which needn't lie on the path. A height is over the sheet's middle plane, as that lies about the atom. The solid metal is fcc Ir.", "empty_sheet": {"cell": "C66H6", "unstrained_lattice_constant_A": 2.455, "faces_are_alike": true, "widest_straight_channel_radius_to_the_nuclei_A": 1.82, "buckling_A": 0.02, "cell_moment_muB": {"r²SCAN+rVV10": 0.0, "HSE06+rVV10": 0.0, "rev-vdW-DF2": 0.0, "RPBE": 0.0}, "work_function_of_the_upper_face_eV": 4.26, "about": "This is the lowest form that was found from starts near the plain cut. One whose atoms have hopped to other sites could be lower.", "largest_move_as_the_opening_relaxed_A": 0.13}, "free_atom_moment_muB": {"r²SCAN+rVV10": 3.0, "HSE06+rVV10": 3.0, "rev-vdW-DF2": 3.0, "RPBE": 3.0}, "outcome": "A trap lies on the path, out of which the atom has to climb about 1.8 eV in r²SCAN+rVV10, more than the barrier from above. In r²SCAN+rVV10 the opening holds the atom 0.8 eV more tightly than the perfect sheet does, so getting away costs more than passing.", "energies": {"barrier_from_above_eV": {"r²SCAN+rVV10": 0.41, "HSE06+rVV10": 0.43, "rev-vdW-DF2": 0.38, "RPBE": 0.41}, "binding_energy_eV": {"r²SCAN+rVV10": 2.04, "HSE06+rVV10": 1.85, "rev-vdW-DF2": 2.38, "RPBE": 1.55}, "top_over_the_free_atom_eV": {"r²SCAN+rVV10": -1.63, "HSE06+rVV10": -1.43, "rev-vdW-DF2": -2.0, "RPBE": -1.13}, "deepest_minimum_over_the_solid_metal_eV": {"r²SCAN+rVV10": 5.55}, "top_over_the_solid_metal_eV": {"r²SCAN+rVV10": 5.96}, "deepest_minimum_over_an_adatom_on_the_perfect_sheet_eV": {"r²SCAN+rVV10": -0.85, "HSE06+rVV10": -0.68, "rev-vdW-DF2": -0.88, "RPBE": -0.9}, "top_over_an_adatom_on_the_perfect_sheet_eV": {"r²SCAN+rVV10": -0.44, "HSE06+rVV10": -0.25, "rev-vdW-DF2": -0.5, "RPBE": -0.48}}, "agreement": {"barrier_from_above": "The 4 functionals span 0.05 eV (12% of r²SCAN+rVV10's value), and agree on the sign.", "binding_energy": "The 4 functionals span 0.83 eV (41% of r²SCAN+rVV10's value), and agree on the sign.", "top_over_the_free_atom": "The 4 functionals span 0.87 eV (53% of r²SCAN+rVV10's value), and agree on the sign."}, "landing_from_above": {"height_A": 1.45, "nearest_neighbours_A": {"C": [2.06, 2.08, 2.21, 2.24]}, "guest_hirshfeld_moment_muB": 0.76, "guest_bader_charge_e": 0.11, "largest_move_of_a_sheet_atom_A": 1.12, "cell_moment_muB": {"r²SCAN+rVV10": 1.0, "HSE06+rVV10": 1.0, "rev-vdW-DF2": 1.0, "RPBE": 1.0}, "work_function_of_the_upper_face_eV": 4.32}, "top_of_the_path": {"height_A": 1.01, "nearest_neighbours_A": {"C": [2.04, 2.04]}, "guest_hirshfeld_moment_muB": 0.68, "guest_bader_charge_e": 0.16, "largest_move_of_a_sheet_atom_A": 1.42, "cell_moment_muB": {"r²SCAN+rVV10": 1.0, "HSE06+rVV10": 1.0, "rev-vdW-DF2": 1.0, "RPBE": 1.0}, "work_function_of_the_upper_face_eV": 4.33, "energy_of_bending_the_sheet_alone_eV": 2.83}, "lower_minimum_with_an_atom_of_the_sheet_out_of_its_place": {"under_the_deepest_that_counts_eV": 1.14, "height_A": 0.43, "from_the_axis_A": 1.1, "nearest_neighbours_A": {"H": [1.58], "C": [1.94, 2.04]}, "sheet_bonds_opened": ["C–H from 1.08 to 2.57 Å"]}, "path": {"about": "From above to below, in r²SCAN+rVV10, without the finer mesh. Energies count from the landing from above, and the images' include the smearing's entropy.", "steps": [{"minimum_eV": 0.0, "height_A": 1.45, "nearest_neighbours_A": {"C": [2.06, 2.08, 2.21, 2.24]}}, {"hop": "climbed", "top_eV": 0.46, "images_height_A": [1.45, 1.01, 0.45, 0.31, 0.19, 0.22, 0.25], "images_eV": [0.05, 0.46, 0.34, 0.21, -0.56, -0.83, -0.86], "images_cell_moment_muB": [1.0, 1.0, 1.0, 1.0, 1.0, 1.0, 1.0]}, {"minimum_eV": -0.86, "height_A": 0.25, "nearest_neighbours_A": {"H": [1.54], "C": [1.94, 2.07]}}, {"hop": "climbed", "top_eV": -0.2, "images_height_A": [0.25, 0.25, -0.09, 0.27, 0.12, -0.39, -0.34, 0.05, 0.43], "images_eV": [-0.86, -0.79, -0.2, -0.82, -0.52, -1.08, -0.93, -1.32, -1.12], "images_cell_moment_muB": [1.0, 1.0, 1.0, 1.0, 1.0, 1.0, 0.9, 0.0, 1.0], "its_dips_relaxed": [{"minimum_eV": -0.86, "height_A": 0.25, "nearest_neighbours_A": {"H": [1.54], "C": [1.94, 2.07]}}, {"minimum_eV": -1.12, "height_A": -0.43, "nearest_neighbours_A": {"H": [1.58], "C": [1.94, 2.03]}}]}, {"minimum_eV": -1.12, "height_A": 0.43, "nearest_neighbours_A": {"H": [1.58], "C": [1.94, 2.03]}}, {"hop": "climbed", "top_eV": -0.33, "images_height_A": [0.43, 0.78, 0.48, 0.41, 0.31, 0.26, 0.3, 0.13, -0.25], "images_eV": [-1.12, -0.79, -1.1, -1.04, -0.5, -0.61, -0.72, -0.33, -0.86], "images_cell_moment_muB": [1.0, 1.0, 0.0, 1.0, 1.0, 1.0, 1.0, 1.0, 1.0], "its_dips_relaxed": [{"minimum_eV": -1.14, "height_A": 0.43, "nearest_neighbours_A": {"H": [1.58], "C": [1.94, 2.04]}}, {"minimum_eV": -0.75, "height_A": 0.32, "nearest_neighbours_A": {"H": [1.53, 1.64], "C": [2.01, 2.01]}}]}, {"minimum_eV": -0.86, "height_A": -0.25, "nearest_neighbours_A": {"H": [1.54], "C": [1.94, 2.07]}}, {"hop": "climbed", "top_eV": 0.46, "images_height_A": [-0.25, -0.18, -0.42, -1.01, -1.45], "images_eV": [-0.86, -0.74, 0.33, 0.46, 0.05], "images_cell_moment_muB": [1.0, 1.0, 1.0, 1.0, 1.0]}, {"minimum_eV": 0.0, "height_A": -1.45, "nearest_neighbours_A": {"C": [2.06, 2.08, 2.21, 2.24]}}], "crosses_this_far_from_the_axis_A": 1.1}, "structures": {"about": "Cartesian positions in Å, from r²SCAN+rVV10, of the guest and of 24 of the sheet's atoms about its way.", "cell": [[14.728, 0.0, 0.0], [-7.364, 12.755, 0.0], [0.0, 0.0, 14.0]], "empty": ["C -1.22 3.55 0.00", "C 0.00 2.89 -0.01", "C 2.47 -2.83 0.00", "C 2.51 -1.45 0.00", "C 2.51 1.45 -0.01", "C 1.22 3.55 -0.01", "C 2.47 2.83 -0.01", "C -4.92 -1.42 0.00", "C -4.92 1.42 0.00", "C -3.69 0.72 0.00", "C -2.47 -2.83 0.01", "C -1.22 -3.55 0.01", "C -3.69 -0.72 0.00", "C -2.51 -1.45 0.01", "C -2.50 1.45 0.00", "C -2.47 2.83 0.00", "C 0.00 -2.89 0.01", "C 1.22 -3.55 0.00", "H -1.57 -0.91 0.01", "H -1.57 0.91 0.00", "H 0.00 1.82 -0.01", "H 1.57 0.91 -0.01", "H 1.57 -0.91 0.00", "H 0.00 -1.82 0.01"], "landing_from_above": ["Ir -2.30 0.01 1.18", "C -1.22 3.55 -0.01", "C 0.00 2.88 0.04", "C 2.47 -2.83 0.15", "C 2.50 -1.45 0.21", "C 2.50 1.45 0.21", "C 1.21 3.54 0.09", "C 2.47 2.83 0.15", "C -4.93 -1.42 -0.19", "C -4.93 1.42 -0.16", "C -3.71 0.71 -0.35", "C -2.45 -2.83 -0.10", "C -1.22 -3.55 -0.01", "C -3.72 -0.72 -0.39", "C -2.43 -1.38 -0.35", "C -2.42 1.38 -0.34", "C -2.44 2.83 -0.10", "C 0.00 -2.88 0.05", "C 1.21 -3.54 0.10", "H -1.68 -1.09 -1.09", "H -1.69 1.09 -1.10", "H -0.03 1.80 0.07", "H 1.57 0.91 0.26", "H 1.57 -0.91 0.27", "H -0.03 -1.80 0.07"], "top_of_the_path": ["Ir -1.42 0.00 0.77", "C -1.22 3.55 -0.01", "C 0.01 2.88 0.02", "C 2.48 -2.83 0.15", "C 2.51 -1.45 0.20", "C 2.51 1.45 0.20", "C 1.22 3.55 0.10", "C 2.48 2.83 0.15", "C -4.93 -1.42 -0.16", "C -4.93 1.42 -0.16", "C -3.73 0.70 -0.33", "C -2.44 -2.83 -0.10", "C -1.22 -3.55 -0.01", "C -3.73 -0.70 -0.33", "C -2.41 -1.36 -0.38", "C -2.42 1.37 -0.38", "C -2.44 2.83 -0.10", "C 0.01 -2.88 0.01", "C 1.22 -3.55 0.10", "H -1.90 -1.20 -1.34", "H -1.90 1.21 -1.35", "H -0.02 1.80 -0.02", "H 1.57 0.91 0.25", "H 1.57 -0.91 0.25", "H -0.02 -1.80 -0.02"]}, "run_times": ["relaxation with r²SCAN+rVV10 in our DFT code (2 atoms): 4 s on 8 vCPUs (AMD EPYC).", "starting structures, relaxed by the learned potential PET-MAD-S 1.6 (72 atoms): 65 s on 4 vCPUs (AMD EPYC).", "r²SCAN+rVV10 relaxations in our DFT code, with searches for lower electronic states, 15 runs (72 to 73 atoms): 57 to 485 s each on 16 vCPUs (AMD EPYC).", "a search for resting places and paths, by the learned potential PET-MAD-S 1.6 (73 atoms): 682 s on 8 vCPUs (AMD EPYC).", "r²SCAN+rVV10 climbing elastic band in our DFT code, with a search for lower electronic states at its top, 4 runs (73 atoms): 1,167 to 1,761 s each on 16 vCPUs (AMD EPYC).", "single points in our DFT code, with searches for lower electronic states, by r²SCAN+rVV10, rev-vdW-DF2, RPBE, 5 runs (1 to 73 atoms): 139 to 852 s each on 16 vCPUs (AMD EPYC, Intel Xeon Platinum 8259CL).", "HSE06+rVV10 single point in our DFT code, started from r²SCAN+rVV10's, with searches for lower electronic states, 3 runs (1 to 73 atoms): 32 to 50 s each on one H200.", "single points in our DFT code, with searches for lower electronic states, by r²SCAN+rVV10 (72 atoms): 134 s on 16 vCPUs (AMD EPYC).", "HSE06+rVV10 single point in our DFT code, started from r²SCAN+rVV10's, with searches for lower electronic states (72 atoms): 27 s on one H100.", "r²SCAN+rVV10 relaxation of the solid metal in our DFT code (1 atoms): 9 s on 8 vCPUs (AMD EPYC)."]}